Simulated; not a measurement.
{"formula": "La3AlO6", "space_group": "Cmc2_1", "property": "point defect", "of": {"defect": "Pr on La's site", "site": ["La", "4a", 0, 0.1062, 0]}, "method": {"name": "r²SCAN supercell at one k-point, searched from several starting structures in PBEsol, relaxed in VASP, given its energies by single points in our DFT code, corrected for its size, and set against HSE06's band edges, with the 4f electrons of Pr held in the core, as many as Pr³⁺ has", "program": "VASP 6.6.1 for the supercells' structures, with our DFT code for their energies, our DFT code for the band edges and the permittivity, and pydefect 0.10.1 for the correction", "known_error": "This sort of defect wasn't checked systematically, but donors' levels deeper than 0.1 eV were 0.4 eV from measured ones on average, and anion vacancies' 0.6 eV; any level at which the 4f shell of Pr gains or loses an electron is missing, and so is any charge that needs one, and localised holes were up to 0.8 eV too deep; formation energies were 0.5 eV off for Schottky and Frenkel pairs, nearly all in halides, and a like calculation of neutral oxygen vacancies was 0.8 eV off. All those tests but the oxygen vacancies' had VASP's energies for the supercells, and not our DFT code's. The cells weren't relaxed again in our DFT code, which would usually change the energies only slightly."}, "notes": ["The remaining notes are on the crystal's structure and ground state.", "The gap in r²SCAN is typically 20 to 30% too narrow, by our tests."], "caution": "Some of these results are doubtful; see the notes after them.", "values": {"host_band_gap_eV": 5.8, "stable_charges": null, "transition_levels": [{"charges": "+3/+2", "above_valence_band_eV": null, "below_conduction_band_eV": null}, {"charges": "+2/+1", "above_valence_band_eV": null, "below_conduction_band_eV": null}, {"charges": "+1/0", "above_valence_band_eV": null, "below_conduction_band_eV": null}], "formation_energy_with_fermi_level_at_valence_band_top_eV": {"+3": null, "+2": null, "+1": null, "0": 0.0, "-1": 5.88}, "formation_energy_with_fermi_level_in_mid_gap_eV": 0.0, "growth_for_these_energies": {"favours_the_defect": "most", "chemical_potentials_from_elements_at_0_K_eV": {"Pr": -7.24, "La": -7.56}, "in_equilibrium_with": ["the phases into which the crystal would decompose, in its place", "solid LaAlO₃ from the Materials Project", "solid LaPr₃Al₄O₁₂ from the Materials Project"]}, "unpaired_electrons_outside_4f_shells": {"+3": null, "+2": 0, "+1": 1, "0": 0}}, "structure": {"cell": {"a": 9.367, "b": 11.782, "c": 5.637}, "sites": [["La", "4a", 0, 0.1062, 0], ["La", "8b", 0.1929, 0.3924, 0.0357], ["Al", "4a", 0, 0.307, 0.5763], ["O", "4a", 0, 0.2875, 0.2642], ["O", "4a", 0, 0.4487, 0.6876], ["O", "8b", 0.147, 0.2418, 0.726], ["O", "8b", 0.159, 0.0107, 0.2715]], "relaxed_in": "r²SCAN", "starting_structure": "a calculated one from the Materials Project"}, "ground_state": {"method": "r²SCAN", "program": "our DFT code", "energy_above_hull_meV_per_atom": 23, "magnetic_order": "none"}, "notes_on_the_results": {"notes": ["Charges from +4 to −2 were calculated, in a supercell of 80 atoms whose images lie 10.9 Å apart. There, at one mean-value k-point, away from Γ, VASP relaxed 22 defect structures with PBEsol, and then, with r²SCAN, the best at each charge that the defect held. A relaxation stops, often at its first step in the second functional, once it is predicted to gain under 4 meV more in the first or 8 meV in the second, and that gain is counted. One that runs out of steps may have up to 50 meV left. The size correction (after Kumagai and Oba) uses a static permittivity of 16.1 to 18.8 by axis. Of two sites it is on the one that is lowest at a charge of 0, by 0.01 eV in PBEsol. Its other charges were started only there, and on another site its levels may differ.", "Aligned by the mean electrostatic potential, HSE06's valence-band top lies 0.68 eV below r²SCAN's, and its conduction-band bottom 0.38 eV above r²SCAN's, whose gap is 4.73 eV with the supercell's settings. Unless it is said below, a deep level stays put while those edges move, so its depth changes by that edge's shift.", "The formation energies and levels are from single points in our DFT code with r²SCAN, at the same k-point, on the structures that VASP relaxed: the perfect cell's and the defect's at charges of +3, +2, 0 and −1, and also as the trapped hole distorts it. The elements' energies are our DFT code's too, as the chemical potentials are. The structures, the spins, the orbitals that decide which states count and the relaxation that follows a capture are VASP's. So are r²SCAN's own gap and band edges above, and the energy by which the perfect crystal traps a carrier, which therefore compares only roughly with the energies here. Our DFT code holds the 4f electrons of Pr in the core too, with an f projector that was set by agreement with VASP.", "No negative state was found to be stable in the gap (though the crossing (0/−1) lies only 0.08 eV inside the conduction band).", "At a charge of 0, it has 7 O at 2.38 to 2.59 Å, where La had 7 O at 2.40 to 2.61 Å. At a charge of +3, with one unpaired electron and 73% of the atoms' spin on two O, it has 7 O at 2.31 to 2.53 Å, where La had 7 O at 2.40 to 2.61 Å, and lies 0.5 Å off the site, and 2 O atoms have moved 0.8 Å off their sites, and two O have formed a bond of 1.37 Å. At a charge of +1 the defect has the localised hole. It is shared by two O, which close from 2.82 to 2.47 Å and hold 42% and 38% of its orbital.", "The competing phases have Pr only as trivalent, so a real phase with another valence could raise the defect's least cost. These energies put the crystal 23 meV per atom above its competing phases of other formulas, which is within the functional's error, so it is taken as level with them, which narrows the chemical potentials' range or fixes them.", "The following capture's numbers are only for information, and aren't settled, since the energy of one of its two charges isn't. At a charge of +1 the defect can capture an electron from the conduction-band bottom, which frees 5.18 eV. The atoms then move, by 3.3 amu^½ Å in mass-weighted distance, and give 1.28 eV to phonons, so the emission peaks at 3.90 eV. Of that relaxation, 0.33 eV is the correction for the cell's size, mostly for the ions' polarisation beyond it. The motion and its forces are only those within the cell. By the forces that set off that motion, the phonons' mean energy is 48 meV, and so the Huang–Rhys factor is 27. That makes the band 0.58 eV wide at half its height in the cold, and 0.68 eV at 300 K. The two states' parabolas cross 3.0 eV up, which is the classical barrier to capture without light. Any error in HSE06's gap passes into these energies.", "The 4f electrons of Pr are held in the core, so any band edge, level or trapping that they would bring is left out. Much of the conduction-band bottom lies on La, whose 4f levels r²SCAN misplaces, so the defect's levels are less sure than usual.", "The closed shell at a charge of +2 came out unstable beside a stable open one, from whose structure it wasn't started. So a lower form or spin of it may have been missed, and its energy and levels aren't settled. A hole traps itself beside it by 0.63 eV, and in the perfect crystal by at least 0.56 eV, both by VASP, so the defect hardly binds it, and the energy and levels at a charge of +1 aren't counted.", "These numbers aren't settled, and are only for information. With the Fermi level at the valence-band top, the formation energy came out at −0.74 eV at a charge of +2 and −0.62 eV at +1. A localised carrier's energy is from an orbital of the distorted cell without it, and moves with its band edge from r²SCAN to HSE06.", "O₂ is taken as no richer than at 1000 K and 1 bar, and all else is at 0 K. With the Fermi level near enough to the valence-band top its energy is below zero, so it would form until it had pushed the Fermi level back.", "At a charge of −1, where it isn't stable, the last carriers may be the band's own, which only so small a cell holds near the defect. Its structure at a charge of +2 isn't described here, and may differ by bonds that are broken or made. An electron that might trap itself beside it wasn't sought. Only the nearest neighbours are listed, so longer bonds may be left out. HSE06 often makes so wide a gap too narrow, by a few tenths of an eV or, in the widest, by over 2 eV, so levels may lie further from one edge or both than is given, and one just inside the true gap may be missed. The edges' error also passes into the formation energies of charged states, and of those with a shallow or localised carrier.", "With two or more holes, this defect may have a lower structure than the search found, since the atoms around it can then bond or move in more ways than were tried. So the values that this is likeliest to change aren't given, and the others are for the structures that were found."]}, "run_times": {"this_property": ["Our DFT code, r²SCAN single point, 2 runs: 15 s (20 atoms, 32 k-points) and 36 s (80 atoms, 1 k-point) on 4 vCPUs.", "Our DFT code, r²SCAN single point, 5 runs (80 atoms, 1 k-point): from 13 s to 27 s (spin-polarised, charged cell) on 16 vCPUs (Intel Xeon), summing to 94 s.", "Our DFT code, HSE06 single point (20 atoms, 16 k-points): 80 s on 16 vCPUs (AMD EPYC).", "Our DFT code, r²SCAN single point with band energies, 2 runs (20 atoms, 54 k-points): 22 s (bands at 4 k-points) and 42 s (bands at 14 k-points) on 4 vCPUs.", "Our DFT code, r²SCAN DFPT Γ-point phonons, permittivity and Born charges with their ground state (20 atoms, 32 k-points, further k-points of its own for the field's response): 48 s on 16 vCPUs (AMD EPYC).", "pydefect, finite-size charge corrections, 26 runs: 2 to 6 s each on 4 vCPUs (AMD EPYC), summing to 75 s.", "Its runs, timed or not, include those on the perfect crystal, and any on an element, but not those behind its hull of competing phases."]}}